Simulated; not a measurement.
{"formula": "Fe2PdPt", "space_group": "P4/mmm", "property": "magnetic ground state among collinear orders", "method": {"name": "r²SCAN", "program": "dft", "known_error": "On metals of V to Ni other than oxides and halides in our tests, it told rightly whether a magnet has a net moment or is an antiferromagnet in 82 of 96, made strong magnets' net moments 14% too large on average, and gave moments to 13 of 22 that have no magnetic order. Its competing phases and elements may have used any of our builds. Put on one zero, their energies agreed within 0.13 meV per atom in nine of ten, but about one magnetic run in fifty ended in another state."}, "notes": ["The moments are spins alone, and a site's is that within a sphere whose radius is about 0.4 of its atom's shortest bond.", "The values with spin–orbit coupling rest on a further run, with no atom moved and the spins started along c. All the others leave it out.", "Moments that are too large can reverse the polarisation's sign, as they do in iron.", "r²SCAN puts the magnetic metals Cr, Fe and Co too low in energy beside many of their compounds, so one that has been made can seem unstable, most of all where that element is among its competing phases.", "In our tests r²SCAN made most magnetic metals' net moments too large, a few by over half. A weak moment can be several times too large, and even a large one may not be real."], "caution": "Some of these results are doubtful; see the notes after them.", "values": {"magnetic_order": "ferromagnetic", "kind_of_order_is_decided_in_this_method": true, "net_moment_μB_per_formula_unit": 7.11, "magnetisation_T": 1.5, "site_moments_μB": {"Fe": 3.28, "Pd": 0.38, "Pt": 0.43}, "spin_polarisation_at_fermi_level_percent": -63, "with_spin_orbit": {"sizes_of_spin_moments_μB": {"Fe": 3.28, "Pd": 0.38, "Pt": 0.43}, "net_spin_moment_μB_per_formula_unit": 7.08}, "without_it_on_the_same_k_points": {"sizes_of_spin_moments_μB": {"Fe": 3.28, "Pd": 0.38, "Pt": 0.43}, "net_spin_moment_μB_per_formula_unit": 7.1}, "list_of_orders": [{"order": "parallel spins", "energy_meV_per_magnetic_atom": 0}, {"order": "spins opposed in none of the Fe–Fe pairs at 2.73 Å, half at 3.71 Å and none at 3.86 Å", "energy_meV_per_magnetic_atom": 29}, {"order": "spins opposed in none of the Fe–Fe pairs at 2.73 Å, all at 3.71 Å and none at 3.86 Å", "energy_meV_per_magnetic_atom": 58}, {"order": "spins opposed in half of the Fe–Fe pairs at 2.73 Å, none at 3.71 Å and all at 3.86 Å", "energy_meV_per_magnetic_atom": 91}, {"order": "spins opposed in all of the Fe–Fe pairs at 2.73 Å, all at 3.71 Å and none at 3.86 Å", "energy_meV_per_magnetic_atom": 125}]}, "structure": {"cell": {"a": 3.856, "c": 3.713}, "sites": [["Fe", "2e", 0, 0.5, 0.5], ["Pd", "1a", 0, 0, 0], ["Pt", "1c", 0.5, 0.5, 0]], "relaxed_in": "r²SCAN", "starting_structure": "a calculated one from the Alexandria database"}, "ground_state": {"method": "r²SCAN", "program": "dft", "energy_above_hull_meV_per_atom": 1}, "notes_on_the_results": {"notes": ["By their coarse meshes of k-points, the list's energies can be several meV off.", "The polarisation is averaged over about 0.1 eV, and is negative since it favours the minority spin.", "This is the lowest state found from 12 collinear starts. The list's distances and energies, per Fe, are from rougher runs with fewer k-points, on the structure relaxed from parallel spins. With the two compared states relaxed and with the full k-points, the best other state of short period (spins opposed in none of the pairs at 2.73 Å, all at 3.71 Å and none at 3.86 Å) lies 59 meV per Fe higher. An order that turns over less often, as with two layers up and two down, or unevenly, as with one spin in four, lies closer to parallel spins, at +33 meV per Fe with the full k-points, but isn't counted as the best other state. The list leaves out further states, from +178 up."]}}